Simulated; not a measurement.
{"formula": "Sr2Bi3", "space_group": "Pnna", "property": "optical response and colour of a metal", "method": {"name": "r²SCAN+rVV10", "program": "dft", "known_error": "In our tests on 21 metals, its reflectance near 633 nm missed the measured one by 4 percentage points in the median, but by 19 to 28 in copper, TiN and AuAl₂, and in an earlier test by 38 in VN."}, "notes": ["The spectrum is that of independent particles, without local fields or spin–orbit coupling. The free electrons' damping isn't calculated, but taken as 0.1 eV. The transitions between bands are smeared by 0.1 eV, and their lifetimes, which would smooth peaks and dips, are left out.", "A reflectance is a flat surface's at normal incidence, and the colour is that of its mirror reflection in daylight. They and ε are means over polarisations. The film is free-standing and has that mean ε, and the sunlight is AM1.5G. The sphere is far smaller than the wavelength, and a value for a range is a mean over photon energy. The dip is the lowest clear local minimum from 390 to 750 nm, and its place is only rough.", "The lowest plasmon is taken as the first energy at which ε₁ rises through zero with an ε₂ under 2, or under 5 if that zero is sharp. The strongest peak of energy loss can lie far higher. Over 8 eV ε₁ often grazes zero, so the plasmon can be many eV wide, and another zero could have counted. Its energy hasn't been tested against measurement."], "values": {"unscreened_plasma_energy_of_free_electrons_eV": 2.89, "least_unscreened_plasma_energy_over_polarisations_eV": 1.4, "polarisation_of_plasmon_and_onset": "along b", "lowest_plasmon_eV": 11.67, "interband_onset_eV": null, "reflectance_percent": {"450 nm": 39, "550 nm": 44, "633 nm": 49, "650 nm": 50}, "permittivity_at_633_nm": {"ε1": -0.33, "ε2": 16}, "dip_in_reflectance": {"wavelength_nm": 450, "reflectance_percent": 39}, "interband_ε2": {"0.5 eV": 26, "0.75 eV": 19, "1 eV": 18, "1.25 eV": 18, "1.5 eV": 21, "2 eV": 15, "3 eV": 12, "5 eV": 6.7}, "plasmonic_quality_−ε1/ε2_at_633_nm": 0.02, "colour_CIELAB": {"L*": 73, "a*": 3, "b*": 4, "C*": 5}, "sunlight_absorbed_by_an_opaque_piece_percent": 51, "daylight_through_a_10_nm_film_percent": 34, "width_of_hyperbolic_range_eV": 0.0, "absorption_of_a_small_sphere_in_water_um2_per_um3": {"400 to 700 nm": 18, "700 to 1350 nm": 6.4}, "mean_interband_ε2_from_800_to_2500_nm": 20}, "structure": {"cell": {"a": 15.586, "b": 6.802, "c": 6.612}, "sites": [["Sr", "4c", 0.25, 0, 0.06], ["Sr", "4d", 0.0005, 0.25, 0.25], ["Bi", "4d", 0.4278, 0.25, 0.25], ["Bi", "8e", 0.1547, 0.0623, 0.5787]], "relaxed_in": "r²SCAN+rVV10", "starting_structure": "a measured one from the Crystallography Open Database"}, "ground_state": {"method": "r²SCAN+rVV10", "program": "dft", "energy_above_hull_meV_per_atom": 0, "magnetic_order": "none"}, "notes_on_the_results": {"notes": ["The free electrons' plasma energy is 2.89 eV (1.4 along a, 3.5 along b and 3.3 along c). The plasmon is given for light polarised along b, where the crystal conducts best. That polarisation's ε₁ first rises through zero at 0.87 eV, but with an ε₂ of 17 that is too damped to count as a plasmon. The lowest zero that is sharp, or has little loss, is the plasmon at 11.67 eV.", "Up to 8 eV, the mean ε₂ of the transitions between bands has a local peak of 21 at 1.5 eV. For light polarised along b, the ε₂ of the transitions between bands is already over 1 at 0.3 eV, the lowest energy that is looked at, so no onset is given. A clear window, in which it stays under 1 just above the plasmon, is looked for only where the plasmon lies under 5 eV.", "At 633 nm, by axis, ε is −0.70 + 25i along a, −0.57 + 12i along b and 0.27 + 11i along c. Depending on the polarisation, it reflects 57% along a, 47% along b and 43% along c, a contrast of 14 points.", "The absorption of a small sphere of it in water has no strong, clear peak between 0.5 and 5 eV, but rises to 79 μm² per μm³ by 5 eV. The sphere's plasmon needs ε₁ near −3.5 and a small ε₂.", "From 1.63 eV to 3.26 eV, ε₁ is negative for one polarisation and positive for another, and that is the widest of several such stretches. But to count as hyperbolic it has to be larger in size than ε₂ in both, and no such range is 0.05 eV wide. Within that stretch it comes nearest at 2.56 eV, where ε is −4.4 + 14i along a, 1.7 + 9.1i along b and 4.4 + 8.9i along c.", "The remaining notes are on the crystal's structure and ground state.", "An estimate puts this formula's other structure higher. It rests on a stored DFT result in the DFT code's r²SCAN, shifted by a fit to the scale of the DFT code's r²SCAN+rVV10. Only the shift depends on a structure that a learned potential relaxed."]}, "run_times": {"this_property": ["r²SCAN+rVV10 single point with independent-particle optics (20 atoms, 100 k-points, 225 empty bands): 74 min on 16 vCPUs (AMD EPYC)."]}}